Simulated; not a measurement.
{"formula": "PtC10N2H8Cl4", "space_group": "P-1", "property": "effective masses", "method": {"name": "r²SCAN+rVV10 without spin–orbit coupling or phonons, as the bare bands' conductivity masses, averaged over each edge's carriers at 300 K", "program": "The DFT code and BoltzTraP2 26.3.1"}, "notes": ["A carrier's mass is the harmonic mean over directions.", "The distance to the next band is the least at one k-point, among the states within 0.1 eV of the edge.", "A density-of-states mass gives the effective density of states at 300 K, and can lie under the conductivity mass where a band isn't parabolic.", "Spin–orbit coupling on its heavy atoms can change the masses markedly.", "Values are capped at 50 mₑ. A heavier mass is only rough, and the interpolation's noise can make it far too light.", "Coordinates of k are in the reciprocal axes of the conventional cell.", "The remaining notes are on the crystal's structure and ground state.", "In a crystal of molecules, the gap in r²SCAN+rVV10 was typically 35 to 45% narrower than by G₀W₀ in our tests.", "With spin–orbit coupling a gap in r²SCAN+rVV10 is usually too narrow, so it needn't be nearer the real one than the gap without."], "caution": "Some of these results are doubtful; see the notes after them.", "structure": {"cell": {"a": 5.481, "b": 7.067, "c": 8.561, "alpha": 70.69, "beta": 80.04, "gamma": 86.75}, "sites": [["N", "2i", 0.2554, 0.8768, 0.8645], ["H", "2i", 0.0518, 0.9521, 0.67], ["H", "2i", 0.2107, 0.3774, 0.1119], ["H", "2i", 0.283, 0.3884, 0.3902], ["H", "2i", 0.4797, 0.7885, 0.0476], ["Pt", "1a", 0, 0, 0], ["C", "2i", 0.2157, 0.8759, 0.7144], ["C", "2i", 0.3712, 0.306, 0.1652], ["C", "2i", 0.3765, 0.7784, 0.6228], ["C", "2i", 0.4108, 0.3129, 0.3189], ["C", "2i", 0.458, 0.787, 0.9248], ["Cl", "2i", 0.0807, 0.3128, 0.8025], ["Cl", "2i", 0.2974, 0.7676, 0.4397]], "relaxed_in": "r²SCAN+rVV10", "starting_structure": "a measured one from the Crystallography Open Database"}, "values": {"electron_mass_mₑ": 1.8, "electron_masses_by_direction_mₑ": {"at 2° from [10−1]": 1.1, "at 18° from [1−11]": 2.1, "at 13° from [110]": 4.9}, "electron_density_of_states_mass_mₑ": 2.0, "effective_density_of_conduction_states_at_300_K_per_cm3": 6.9e+19, "conduction_bottom_at": "zone-boundary point k = (0, 0.5, 0)", "distance_to_the_next_conduction_band_eV": 0.44, "hole_mass_mₑ": "over 50", "hole_masses_by_direction_mₑ": {"at 7° from [01−1]": 28, "at 10° from [110]": "over 50", "at 26° from [1−1−1]": "over 50"}, "hole_density_of_states_mass_mₑ": 19, "effective_density_of_valence_states_at_300_K_per_cm3": 2e+21, "valence_top_at": "zone-boundary point k = (0, 0.5, 0.5)", "distance_to_the_next_valence_band_eV": 0.32}, "ground_state": {"method": "r²SCAN+rVV10", "program": "dft", "energy_above_hull_meV_per_atom": 278, "magnetic_order": "none"}, "notes_on_the_results": {"notes": ["Holes, whose edge lies at the zone-boundary point k = (0, 0.5, 0.5): 28.0 mₑ at 7° from [01−1], 75 at 10° from [110] and 190 at 26° from [1−1−1], with a harmonic mean of 55. Their density-of-states mass, with all bands and valleys, is 18.5 mₑ. At the edge's own wavevector, the next band lies 0.44 eV lower. Among the states within 0.1 eV of the edge, that vertical distance falls to about 0.32 eV."], "on_the_method": {"known_error": "We have no test on crystals of molecules or on bands as narrow as its holes', whose masses depend strongly on the functional, and whose real carriers often hop as small polarons."}}, "run_times": {"this_property": ["r²SCAN+rVV10 single point with band energies, 5 runs (25 atoms, 36 k-points): from 10 s (bands at 91 k-points) to 17 s (bands at 320 k-points) on 16 vCPUs (AMD EPYC), summing to 70 s.", "BoltzTraP2, band interpolation and Boltzmann transport (25 atoms, 4 bands, 563 irreducible k-points): 9 s on 4 vCPUs (AMD EPYC).", "Together these used 19 vCPU-minutes."]}}